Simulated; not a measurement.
{"material": "amorphous B₆₀C₄₀ at 1.971 g/cm³", "family": "covalent amorphous films", "design": {"base": "C", "second": "B", "second_percent": 60, "third": null, "third_percent": 0, "fourth": null, "fourth_percent": 0, "packing": 70}, "nominal_atomic_percent": {"B": 60.0, "C": 40.0}, "method": "One cell of this glass, which learned potentials quenched from the melt and DFT then relaxed. One cell's values scatter about the glass's. Springs hindered gas molecules from forming while it was hot, and where there is Si they also hinder any O from bonding to C or H. The density is an input. So fast a quench leaves far more dangling bonds than a real film has, and the composition may really crystallise or unmix. VASP then calculated the cells in r²SCAN+rVV10 at one k-point, without spin. A cell counts as relaxed if no force is over 0.15 eV/Å. A learned potential proposes how the ions follow a strain or a field, and directions in which it slides are pinned. That can leave one cell's modulus a fifth too high. The moduli are Voigt's averages, an upper bound. Neighbours are counted within 0.4 Å of the sum of their covalent radii but not across four-membered rings, and their means are over the atoms other than hydrogen. The mean bond length averages each kind of bond's median, and leaves out bonds to hydrogen. The formation energy is from the elements' crystals and molecules, whose runs had their own cutoff and k-meshes, with no correction. The electrons' responses are plain r²SCAN's. The spectrum is of independent electrons on a finer mesh, with the empty bands raised by HSE06's shift. The index is at 633 nm, from ε∞ in a finite field, with that spectrum's dispersion. A defect's absorption can pull a cell's index below √ε∞.", "check_against_measurements": {"summary": "Against measurements on deposited films, at their measured densities, this method's mean error, and its root-mean-square error in a change, were: Young's modulus 15% high and 31% (9 cases, and 4 with no value); index 31% high and 76% (10 cases, and 7 with no value); dielectric constant κ 4% low and 23% (13 cases, and 1 with no value). Over amorphous materials of all sorts, they were 1% high and 2% for 50 bond lengths, and 1% high and 13% for 53 coordination numbers. The index did no better than predicting no change. No formation energy or thermal conductivity was compared.", "properties": {"Young's modulus": {"bar": "missed, with an error in a change of 31%, against a bar of 22% and 143% for predicting no change", "least_change_taken_as_resolved": "37%"}, "dielectric constant κ": {"bar": "missed, with an error in a change of 23%, against a bar of 15% and 40% for predicting no change", "least_change_taken_as_resolved": "27%"}, "mean bond length": {"bar": "missed, with an error in a change of 2.7% among films, against a bar of 2% and 22% for predicting no change", "least_change_taken_as_resolved": "4%"}, "mean coordination number": {"bar": "missed, with an error in a change of 13% (15% among films), against a bar of 10% and 69% for predicting no change", "least_change_taken_as_resolved": "17%"}}, "failed": {"refractive index": "an error in a change of 76%, against a bar of 3.5% and 18% for predicting no change"}}, "atoms_in_the_cell": {"B": 60, "C": 40}, "density_g_per_cm3": 1.971, "youngs_modulus_gpa": 200.539, "mean_coordination": 3.96, "mean_bond_length_angstrom": 1.643, "formation_energy_ev_per_atom": 0.435, "pressure_gpa": -5.47, "bulk_modulus_gpa": 114.995, "shear_modulus_gpa": 82.912, "failures": [], "structure_from_the_learned_potential": {"cubic_cell_side_angstrom": 9.835, "positions_angstrom": {"B": [[0.822, 6.965, 4.876], [0.889, 4.998, 9.243], [3.736, 8.673, 1.311], [9.052, 6.916, 4.398], [6.51, 7.146, 4.715], [2.042, 4.211, 2.605], [0.657, 3.199, 7.66], [5.56, 0.688, 8.163], [5.431, 7.235, 6.363], [4.911, 4.144, 1.68], [1.918, 1.304, 3.752], [2.823, 5.649, 6.514], [1.927, 8.108, 4.065], [3.688, 7.733, 4.413], [6.723, 9.38, 8.989], [5.848, 9.081, 1.371], [0.13, 6.172, 7.462], [5.442, 8.526, 5.241], [0.266, 7.82, 1.925], [4.41, 4.375, 9.583], [9.205, 8.836, 8.007], [6.96, 3.474, 6.4], [5.276, 7.906, 3.516], [2.143, 6.347, 3.833], [4.119, 0.623, 5.581], [9.008, 6.284, 2.812], [1.368, 8.236, 6.195], [4.683, 1.469, 0.974], [3.361, 3.132, 2.104], [3.685, 6.03, 8.694], [8.979, 9.689, 0.546], [6.247, 5.587, 8.179], [2.691, 9.012, 5.341], [6.69, 3.446, 3.463], [7.357, 6.294, 2.34], [9.496, 4.066, 6.22], [3.909, 8.115, 6.173], [5.737, 0.793, 3.827], [4.869, 2.974, 4.744], [7.924, 7.187, 6.879], [8.752, 1.567, 8.866], [8.885, 6.941, 9.564], [6.142, 4.992, 2.653], [3.315, 5.32, 4.736], [3.671, 6.893, 7.275], [7.621, 7.436, 0.954], [4.073, 6.464, 5.674], [1.793, 1.522, 6.174], [2.58, 5.081, 9.53], [1.572, 5.494, 5.279], [2.852, 6.083, 1.315], [8.21, 4.34, 8.765], [5.525, 3.387, 7.527], [5.09, 7.066, 0.224], [0.857, 3.272, 3.926], [9.72, 0.986, 1.757], [2.486, 2.921, 3.556], [3.263, 4.377, 1.019], [2.629, 4.075, 5.923], [7.752, 4.765, 1.479]], "C": [[5.523, 2.637, 6.172], [5.563, 2.318, 3.417], [5.67, 0.24, 5.277], [8.197, 3.572, 5.525], [6.526, 6.798, 7.297], [9.041, 8.197, 0.892], [4.812, 3.048, 8.853], [8.298, 2.93, 9.623], [7.945, 7.205, 5.331], [0.805, 0.815, 7.157], [9.659, 4.598, 7.864], [4.48, 0.045, 1.576], [9.799, 5.653, 0.45], [2.662, 0.757, 5.107], [9.028, 7.285, 8.039], [6.355, 8.167, 0.244], [8.295, 5.506, 0.164], [5.569, 9.414, 2.798], [6.121, 6.515, 3.313], [0.392, 6.173, 1.838], [3.512, 3.745, 4.6], [3.736, 7.268, 1.005], [1.756, 5.748, 2.395], [8.129, 3.316, 4.144], [9.082, 2.401, 2.064], [5.384, 1.092, 6.533], [0.524, 9.29, 7.065], [1.009, 0.384, 2.781], [6.826, 4.231, 7.719], [5.198, 5.723, 9.278], [1.301, 6.603, 6.476], [1.655, 3.045, 6.461], [1.125, 8.817, 2.869], [4.862, 2.609, 2.062], [0.929, 4.031, 5.311], [8.286, 3.194, 1.161], [8.273, 0.053, 8.915], [9.294, 2.977, 3.37], [4.884, 1.729, 9.242], [0.145, 1.808, 7.986]]}}, "structure_relaxed_by_dft": {"cubic_cell_side_angstrom": 9.835, "positions_angstrom": {"B": [[0.899, 7.004, 4.906], [0.849, 5.003, 9.207], [3.679, 8.724, 1.282], [9.153, 7.029, 4.422], [6.593, 7.278, 4.669], [2.054, 4.19, 2.452], [0.721, 3.174, 7.712], [5.568, 0.726, 8.138], [5.432, 7.237, 6.42], [4.915, 4.171, 1.656], [1.975, 1.261, 3.706], [2.81, 5.634, 6.522], [2.006, 8.089, 3.961], [3.705, 7.729, 4.383], [6.703, 9.414, 8.928], [5.79, 9.107, 1.327], [0.176, 6.174, 7.478], [5.459, 8.57, 5.276], [0.114, 7.828, 2.03], [4.437, 4.357, 9.626], [9.225, 8.832, 7.994], [6.95, 3.453, 6.412], [5.263, 7.939, 3.488], [2.107, 6.297, 3.834], [4.131, 0.687, 5.599], [9.029, 6.329, 2.857], [1.477, 8.218, 6.338], [4.709, 1.49, 0.942], [3.337, 3.098, 2.154], [3.747, 5.93, 8.655], [8.95, 9.73, 0.515], [6.284, 5.606, 8.229], [2.701, 8.996, 5.3], [6.672, 3.425, 3.519], [7.382, 6.105, 2.556], [9.483, 4.075, 6.275], [3.868, 8.072, 6.116], [5.727, 0.786, 3.805], [4.844, 2.984, 4.703], [7.959, 7.214, 6.864], [8.813, 1.552, 8.933], [8.917, 6.887, 9.573], [6.147, 4.915, 2.676], [3.341, 5.289, 4.709], [3.819, 6.764, 7.211], [7.598, 7.557, 0.647], [4.089, 6.426, 5.633], [1.877, 1.498, 6.222], [2.564, 5.036, 9.507], [1.516, 5.476, 5.262], [2.804, 6.12, 1.276], [8.198, 4.313, 8.755], [5.466, 3.412, 7.507], [5.01, 7.117, 0.161], [0.811, 3.221, 3.978], [9.721, 1.001, 1.741], [2.41, 2.933, 3.516], [3.267, 4.428, 1.047], [2.632, 4.069, 5.89], [7.636, 4.7, 1.472]], "C": [[5.502, 2.702, 6.148], [5.547, 2.314, 3.401], [5.671, 0.277, 5.262], [8.197, 3.591, 5.59], [6.575, 6.777, 7.297], [8.915, 8.247, 0.984], [4.845, 3.07, 8.851], [8.27, 2.893, 9.633], [7.992, 7.302, 5.33], [0.967, 0.795, 7.294], [9.638, 4.573, 7.893], [4.458, 0.071, 1.543], [9.762, 5.651, 0.462], [2.682, 0.753, 5.065], [9.064, 7.273, 8.07], [6.264, 8.184, 0.18], [8.234, 5.456, 0.209], [5.559, 9.438, 2.764], [6.157, 6.609, 3.274], [0.31, 6.048, 1.887], [3.497, 3.742, 4.523], [3.646, 7.328, 0.935], [1.72, 5.75, 2.378], [8.088, 3.319, 4.192], [9.04, 2.409, 2.08], [5.35, 1.124, 6.541], [0.62, 9.28, 7.17], [1.018, 0.374, 2.732], [6.815, 4.239, 7.739], [5.203, 5.731, 9.293], [1.341, 6.589, 6.502], [1.675, 3.038, 6.466], [1.123, 8.801, 2.824], [4.842, 2.639, 2.024], [0.912, 3.987, 5.352], [8.203, 3.173, 1.182], [8.261, 0.057, 8.881], [9.236, 2.932, 3.414], [4.95, 1.734, 9.239], [0.283, 1.786, 8.123]]}}, "run_times": ["melt and quenches on learned NEPs in LAMMPS, and an anneal on PET-MAD-S 1.6, 6 runs (100 atoms): 4,677 to 4,810 s each on 4 vCPUs (AMD EPYC).", "r²SCAN+rVV10 relaxation in VASP, 6 runs (100 atoms): 557 to 1,875 s each on 16 vCPUs (AMD EPYC, Intel Xeon).", "r²SCAN response to a field in VASP, 3 runs (100 atoms): 1,142 to 1,628 s each on 16 vCPUs (AMD EPYC).", "r²SCAN response to a field in VASP (again, by damped steps, as the Born charges had missed their sum rule), 2 runs (100 atoms): 2,338 to 3,747 s each on 16 vCPUs (AMD EPYC, Intel Xeon).", "r²SCAN+rVV10 force constants in VASP, 2 runs (100 atoms): 588 to 679 s each on 16 vCPUs (AMD EPYC).", "r²SCAN+rVV10 elastic constants in VASP, 6 runs (100 atoms): 584 to 1,113 s each on 16 vCPUs (AMD EPYC, Intel Xeon).", "HSE06 levels in VASP, 4 runs (100 atoms): 42 to 68 s each on 16 vCPUs (AMD EPYC, Intel Xeon).", "r²SCAN optical spectrum in VASP, 4 runs (100 atoms): 148 to 255 s each on 16 vCPUs (AMD EPYC, Intel Xeon).", "r²SCAN response to a field in VASP, with no result: 42 s on 16 vCPUs (AMD EPYC).", "r²SCAN+rVV10 force constants in VASP, with no result: 513 s on 16 vCPUs (AMD EPYC)."]}